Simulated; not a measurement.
{"formula": "Na2MgCdCl6", "space_group": "R3", "property": "Bader charges", "method": {"name": "r²SCAN, with Bader's analysis of the density", "program": "our DFT code", "known_error": "In our tests on over 100 crystals, our DFT code's and VASP's mean charges of an element differed by 0.01 e in the median, and by about 0.3 e at most, in perchlorates, where our DFT code's match a calculation with all the electrons."}, "notes": ["A Bader charge is not an oxidation state: in a salt it's usually smaller, and in an alloy it also counts how the atoms share the space.", "Our own script averages the atoms' charges, and gives any maximum of the density on a bond between two like atoms of a non-metal or metalloid to those atoms.", "The remaining notes are on the crystal's structure and ground state.", "The gap of a halide in r²SCAN is typically 25 to 35% too narrow, by our tests."], "structure": {"cell": {"a": 6.752, "c": 17.767}, "sites": [["Na", "3a", 0, 0, 0], ["Na", "3a", 0, 0, 0.497], ["Mg", "3a", 0, 0, 0.7009], ["Cd", "3a", 0, 0, 0.2028], ["Cl", "9b", 0.0461, 0.7115, 0.7748], ["Cl", "9b", 0.0534, 0.3538, 0.2782]], "relaxed_in": "r²SCAN", "starting_structure": "a calculated one from the Alexandria database"}, "values": {"mean_charges_e": {"Na": 0.89, "Mg": 1.75, "Cd": 1.25, "Cl": -0.79}, "mean_basin_volumes_Å3": {"Na": 9.4, "Mg": 5.7, "Cd": 16.1, "Cl": 32.0}}, "ground_state": {"method": "r²SCAN", "program": "our DFT code", "energy_above_hull_meV_per_atom": 25, "magnetic_order": "none"}, "run_times": {"this_property": ["Our DFT code, r²SCAN single point with Bader charges (10 atoms, 196 k-points): 28 s on 4 vCPUs (Intel Xeon)."]}}